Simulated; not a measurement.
{"formula": "ZrPdAl", "space_group": "P6_3/mmc", "property": "orbital make-up of the electronic states", "method": {"name": "r²SCAN, with Löwdin's projections of the states", "program": "our DFT code", "known_error": "In our tests on 61 crystals, our DFT code and VASP agreed within 0.05 eV on a centre and 1 point on a share nine times in ten, but another choice of orbitals often changes a share by 10 to 60% of itself, and typically moves a centre by 0.1 eV, or by 0.3 for an early metal's d and 0.7 for a metal's p."}, "notes": ["Our DFT code projects the states on free atoms' orbitals, made orthogonal by Löwdin's method, and our own script averages over energy, so counts and shares are approximate.", "A shell's centre is the mean energy of the middle 80% of its filled states, over all its element's atoms, and its marks are the means around their 10% and 90% points. Its count includes its share of the bonds, so a formally empty shell has one too.", "Energies are from the Fermi level, and states are counted down to −12 eV, or −17 for Zr 4d and Al 3p. A shell may have gaps between its marks, so its centre is a mean and needn't be a level. Weight in a distant band can pull a mark far out, and the centre too.", "Densities of states are of both spins, and are converged to about 5%, except beside narrow peaks and in dips. Those at the Fermi level are averaged over about 0.1 eV, so beside a steep edge they take in its tail.", "The rest of the states lies in shells that aren't named, such as most elements' outer s, or in no orbital, as between the atoms. Most metals' empty p shells aren't projected on, so their neighbours' counts and shares take in part of that weight."], "caution": "The crystal's structure or ground state is in some doubt; see the notes after the results.", "structure": {"cell": {"a": 4.573, "c": 5.694}, "sites": [["Zr", "2a", 0, 0, 0], ["Pd", "2c", "1/3", "2/3", 0.25], ["Al", "2d", "1/3", "2/3", 0.75]], "relaxed_in": "r²SCAN", "starting_structure": "a calculated one from the Alexandria database"}, "values": {"filled_shells": {"Zr 4d": {"electrons_per_atom": 3.1, "centre_eV": -2.23, "lower_mark_eV": -5.4, "upper_mark_eV": -0.4}, "Pd 4d": {"electrons_per_atom": 9.2, "centre_eV": -3.85, "lower_mark_eV": -5.0, "upper_mark_eV": -2.4}, "Al 3p": {"electrons_per_atom": 2.3, "centre_eV": -2.9, "lower_mark_eV": -5.5, "upper_mark_eV": -0.6}}, "states_at_the_fermi_level_per_eV_per_atom": 0.54, "mean_states_per_eV_per_atom_in_ranges_from_the_fermi_level": {"−1.5 to 0 eV": 0.61, "−0.3 to 0 eV": 0.54, "0 to 0.3 eV": 0.56, "0 to 1.5 eV": 0.64}, "shares_at_the_fermi_level_percent": {"Zr 4d": 52, "Al 3p": 22, "Pd 4d": 14, "the rest": 12}, "states_at_the_fermi_level_per_eV_per_atom_of_its_element": {"Zr 4d": 0.84, "Pd 4d": 0.23, "Al 3p": 0.36}}, "ground_state": {"method": "r²SCAN", "program": "our DFT code", "energy_above_hull_meV_per_atom": 57, "magnetic_order": "none"}, "notes_on_the_results": {"notes": ["Within 1.5 eV of the Fermi level the density of states, per eV and atom and averaged over about 0.1 eV, is highest (0.91) at +1.35 eV. Within 1.5 eV of the Fermi level it is lowest (0.49) at −0.40 eV.", "The remaining notes are on the crystal's structure and ground state.", "The crystal lies 57 meV per atom above another structure of this formula, one built by analogy with a form of ZrPtAl, in space group P-62c."]}, "run_times": {"this_property": ["Our DFT code, r²SCAN single point with density of states (6 atoms, 486 k-points, 3,468-point k-mesh for the density of states): 19 s on 4 vCPUs (AMD EPYC)."]}}